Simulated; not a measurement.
{"formula": "CaIn2GaSn", "space_group": "Cmcm", "property": "optical response and colour of a metal", "method": {"name": "r²SCAN", "program": "dft", "known_error": "In our tests on 21 metals, its reflectance near 633 nm missed the measured one by 4 percentage points in the median, but by 19 to 28 in copper, TiN and AuAl₂, and in an earlier test by 38 in VN."}, "notes": ["The spectrum is that of independent particles, without local fields or spin–orbit coupling. The free electrons' damping isn't calculated, but taken as 0.1 eV. The transitions between bands are smeared by 0.1 eV, and their lifetimes, which would smooth peaks and dips, are left out.", "A reflectance is a flat surface's at normal incidence, and the colour is that of its mirror reflection in daylight. They and ε are means over polarisations. The film is free-standing and has that mean ε, and the sunlight is AM1.5G. The sphere is far smaller than the wavelength, and a value for a range is a mean over photon energy.", "The lowest plasmon is taken as the first energy at which ε₁ rises through zero with an ε₂ under 2, or under 5 if that zero is sharp. The strongest peak of energy loss can lie far higher. Over 8 eV ε₁ often grazes zero, so the plasmon can be many eV wide, and another zero could have counted. Its energy hasn't been tested against measurement.", "The remaining notes are on the crystal's structure and ground state.", "r²SCAN puts grey tin, the reference for Sn, about 0.1 eV per atom too far below white tin, the metal (against the real difference in Mehl et al., arXiv:2010.07168). So a metal's formation energy can be about 0.1 eV too high for each Sn atom, as our fit to measured intermetallics also finds, with a wide scatter. That changes its energy above the hull only where elemental Sn is a competing phase."], "structure": {"cell": {"a": 4.885, "b": 15.868, "c": 6.39}, "sites": [["Ca", "4c", 0, 0.4032, 0.25], ["In", "8f", 0, 0.1979, 0.0069], ["Ga", "4c", 0, 0.6088, 0.25], ["Sn", "4a", 0, 0, 0]], "relaxed_in": "r²SCAN", "starting_structure": "a calculated one from the Alexandria database"}, "values": {"unscreened_plasma_energy_of_free_electrons_eV": 5.78, "least_unscreened_plasma_energy_over_polarisations_eV": 4.88, "polarisation_of_plasmon_and_onset": "along c", "lowest_plasmon_eV": 12.24, "interband_onset_eV": null, "reflectance_percent": {"450 nm": 79, "550 nm": 81, "633 nm": 80, "650 nm": 80}, "permittivity_at_633_nm": {"ε1": -26, "ε2": 23}, "interband_ε2": {"0.5 eV": 143, "0.75 eV": 110, "1 eV": 78, "1.25 eV": 56, "1.5 eV": 37, "2 eV": 22, "3 eV": 8.2, "5 eV": 3.6}, "plasmonic_quality_−ε1/ε2_at_633_nm": 1.1, "colour_CIELAB": {"L*": 92, "a*": -1, "b*": 1, "C*": 1}, "sunlight_absorbed_by_an_opaque_piece_percent": 19, "daylight_through_a_10_nm_film_percent": 16, "width_of_hyperbolic_range_eV": 0.0, "absorption_of_a_small_sphere_in_water_um2_per_um3": {"400 to 700 nm": 8.7, "700 to 1350 nm": 1.8}, "mean_interband_ε2_from_800_to_2500_nm": 81}, "ground_state": {"method": "r²SCAN", "program": "dft", "energy_above_hull_meV_per_atom": 106, "magnetic_order": "none"}, "notes_on_the_results": {"notes": ["The free electrons' plasma energy is 5.78 eV (4.9 along a, 5.9 along b and 6.4 along c). The plasmon is given for light polarised along c, where the crystal conducts best. With the transitions between bands, the lowest plasmon lies at 12.24 eV, where that polarisation's ε₁ rises through zero and ε₂, with the free electrons' part, is 0.16.", "For light polarised along c, the ε₂ of the transitions between bands is already over 1 at 0.3 eV, the lowest energy that is looked at, so no onset is given. A clear window, in which it stays under 1 just above the plasmon, is looked for only where the plasmon lies under 5 eV.", "At 633 nm, depending on the polarisation, it reflects 76% along a, 80% along b and 83% along c, a contrast of 7 points.", "The absorption of a small sphere of it in water has no strong, clear peak between 0.5 and 5 eV, but rises to 134 μm² per μm³ by 5 eV. The sphere's plasmon needs ε₁ near −3.5 and a small ε₂."]}, "run_times": {"this_property": ["r²SCAN single point with independent-particle optics (10 atoms, 240 k-points, 120-point k-mesh for the optics, 144 bands, k·p interpolation between the k-points): 1.8 min on 4 vCPUs (Intel Xeon)."]}}